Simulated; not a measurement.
{"series": "Core levels after adsorption of ammonia and the methylamines on bare Mo(110)", "what_changes": "the number of methyl groups", "about": "These values are gathered from the members' own records, and the series may have further members that aren't given here. A pair of members is compared in the methods that have both. The methods disagree on it if two put it in opposite orders, each by more than any stated margin, and it's otherwise too close to tell if one is within that margin. Signs are counted likewise. A percentage is null where the mean size is within the margin. Agreement between methods doesn't show that they're right.", "quantities": [{"quantity": "N 1s binding energy from the Fermi level, in eV", "methods_and_checks": ["Plane-wave PAW DFT in VASP 6.6.1, as the difference of total energies with and without a core hole, corrected on a surface for the hole's periodic images. Each functional takes the same structure, which r²SCAN+rVV10 in our DFT code relaxed, mostly from a learned potential's proposal. Each element's binding energies are tied to one measured line, so the functionals' agreement on their size shows little, and it's their changes between members that test them. The runs have a frozen core, and on our test molecules r²SCAN's 2p shifts of Al, Si, P and S were on average 6 to 7% larger than all-electron PySCF's, by up to 0.6 eV, and some metals' were off by as large a share or more. A small shift whose initial- and final-state parts nearly cancel can be off by a larger one. A member with unlike atoms of an element gives the sort that its note names. Unless the quantity names an element, that atom can be of another element from one member to the next, as the one that binds comes first. Outside metals each face has its own zero, its vacuum level, so a change of binding energy between faces includes that of their potentials, and spectra wouldn't show it as it stands. Members can differ in their site and coverage, and their own records have the known errors."], "members": [{"member": "NH3", "note": "1s of N in NH3, bonded to 3 H, and to Mo of the surface", "r²SCAN": 400.13, "RPBE": 400.08, "PBEsol": 400.06}, {"member": "MeNH2", "note": "1s of N in MeNH2, bonded to 2 H and C, and to Mo of the surface; its sort is unchecked against measurements", "r²SCAN": 400.02, "RPBE": 400.01, "PBEsol": 400.0}, {"member": "HNMe2", "note": "1s of N in HNMe2, bonded to H and 2 C, and to Mo of the surface; its sort is unchecked against measurements", "r²SCAN": 400.08, "RPBE": 400.08, "PBEsol": 400.1}, {"member": "NMe3", "note": "1s of N in NMe3, bonded to 3 C, and to Mo of the surface; its sort is unchecked against measurements", "r²SCAN": 400.38, "RPBE": 400.39, "PBEsol": 400.46}], "agreement": {"margin": 0.1, "all methods": {"on_each_member's_sign": {"agree": 4, "disagree": 0}, "on_each_pair's_order": {"agree": 3, "disagree": 0, "too_close_to_tell": 3}}, "RPBE against r²SCAN": {"on_each_member's_sign": {"agree": 4, "disagree": 0}, "on_each_pair's_order": {"agree": 3, "disagree": 0, "too_close_to_tell": 3}, "mean_difference": -0.0125, "mean_absolute_difference_as_percent_of_the_mean_size": 0.0, "mean_absolute_difference_in_changes_between_members_as_percent_of_their_mean_size": 16.8}, "PBEsol against r²SCAN": {"on_each_member's_sign": {"agree": 4, "disagree": 0}, "on_each_pair's_order": {"agree": 3, "disagree": 0, "too_close_to_tell": 3}, "mean_difference": 0.0025, "mean_absolute_difference_as_percent_of_the_mean_size": 0.0, "mean_absolute_difference_in_changes_between_members_as_percent_of_their_mean_size": 43.4}}}, {"quantity": "shift of the named atom's line from the free molecule's, in eV", "methods_and_checks": ["Plane-wave PAW DFT in VASP 6.6.1, as the difference of total energies with and without a core hole, corrected on a surface for the hole's periodic images. Each functional takes the same structure, which r²SCAN+rVV10 in our DFT code relaxed, mostly from a learned potential's proposal. Each element's binding energies are tied to one measured line, so the functionals' agreement on their size shows little, and it's their changes between members that test them. The runs have a frozen core, and on our test molecules r²SCAN's 2p shifts of Al, Si, P and S were on average 6 to 7% larger than all-electron PySCF's, by up to 0.6 eV, and some metals' were off by as large a share or more. A small shift whose initial- and final-state parts nearly cancel can be off by a larger one. A member with unlike atoms of an element gives the sort that its note names. Unless the quantity names an element, that atom can be of another element from one member to the next, as the one that binds comes first. Outside metals each face has its own zero, its vacuum level, so a change of binding energy between faces includes that of their potentials, and spectra wouldn't show it as it stands. Members can differ in their site and coverage, and their own records have the known errors."], "members": [{"member": "NH3", "note": "1s of N in NH3, bonded to 3 H, and to Mo of the surface; counted from free NH3's N bonded to 3 H", "r²SCAN": -0.76, "RPBE": -0.99, "PBEsol": -0.72}, {"member": "MeNH2", "note": "1s of N in MeNH2, bonded to 2 H and C, and to Mo of the surface; counted from free MeNH2's N bonded to 2 H and C; its sort is unchecked against measurements", "r²SCAN": -0.44, "RPBE": -0.62, "PBEsol": -0.41}, {"member": "HNMe2", "note": "1s of N in HNMe2, bonded to H and 2 C, and to Mo of the surface; counted from free HNMe2's N bonded to H and 2 C; its sort is unchecked against measurements", "r²SCAN": -0.15, "RPBE": -0.31, "PBEsol": -0.13}, {"member": "NMe3", "note": "1s of N in NMe3, bonded to 3 C, and to Mo of the surface; counted from free NMe3's N bonded to 3 C; its sort is unchecked against measurements", "r²SCAN": 0.26, "RPBE": 0.09, "PBEsol": 0.28}], "agreement": {"margin": 0.1, "all methods": {"on_each_member's_sign": {"agree": 3, "disagree": 0, "too_close_to_tell": 1}, "on_each_pair's_order": {"agree": 6, "disagree": 0}}, "RPBE against r²SCAN": {"on_each_member's_sign": {"agree": 3, "disagree": 0, "too_close_to_tell": 1}, "on_each_pair's_order": {"agree": 6, "disagree": 0}, "mean_difference": -0.185, "mean_absolute_difference_as_percent_of_the_mean_size": 46.0, "mean_absolute_difference_in_changes_between_members_as_percent_of_their_mean_size": 6.6}, "PBEsol against r²SCAN": {"on_each_member's_sign": {"agree": 4, "disagree": 0}, "on_each_pair's_order": {"agree": 6, "disagree": 0}, "mean_difference": 0.0275, "mean_absolute_difference_as_percent_of_the_mean_size": 6.8, "mean_absolute_difference_in_changes_between_members_as_percent_of_their_mean_size": 2.1}}}, {"quantity": "shift from the substrate's own line, of a surface atom that the species has changed, in eV", "methods_and_checks": ["Plane-wave PAW DFT in VASP 6.6.1, as the difference of total energies with and without a core hole, corrected on a surface for the hole's periodic images. Each functional takes the same structure, which r²SCAN+rVV10 in our DFT code relaxed, mostly from a learned potential's proposal. Each element's binding energies are tied to one measured line, so the functionals' agreement on their size shows little, and it's their changes between members that test them. The runs have a frozen core, and on our test molecules r²SCAN's 2p shifts of Al, Si, P and S were on average 6 to 7% larger than all-electron PySCF's, by up to 0.6 eV, and some metals' were off by as large a share or more. A small shift whose initial- and final-state parts nearly cancel can be off by a larger one. A member with unlike atoms of an element gives the sort that its note names. Unless the quantity names an element, that atom can be of another element from one member to the next, as the one that binds comes first. Outside metals each face has its own zero, its vacuum level, so a change of binding energy between faces includes that of their potentials, and spectra wouldn't show it as it stands. Members can differ in their site and coverage, and their own records have the known errors."], "members": [{"member": "NH3", "note": "3d5/2 of surface Mo bonded to 10 Mo, and to N of the species", "r²SCAN": -0.04, "RPBE": -0.08, "PBEsol": -0.07}, {"member": "MeNH2", "note": "3d5/2 of surface Mo bonded to 10 Mo, and to N of the species; its sort is unchecked against measurements", "r²SCAN": -0.04, "RPBE": -0.08, "PBEsol": -0.08}, {"member": "HNMe2", "note": "3d5/2 of surface Mo bonded to 10 Mo, and to N of the species; its sort is unchecked against measurements", "r²SCAN": -0.05, "RPBE": -0.09, "PBEsol": -0.08}, {"member": "NMe3", "note": "3d5/2 of surface Mo bonded to 10 Mo, and to N of the species; its sort is unchecked against measurements", "r²SCAN": -0.07, "RPBE": -0.1, "PBEsol": -0.09}], "agreement": {"margin": 0.1, "all methods": {"on_each_member's_sign": {"agree": 0, "disagree": 0, "too_close_to_tell": 4}, "on_each_pair's_order": {"agree": 0, "disagree": 0, "too_close_to_tell": 6}}, "RPBE against r²SCAN": {"on_each_member's_sign": {"agree": 0, "disagree": 0, "too_close_to_tell": 4}, "on_each_pair's_order": {"agree": 0, "disagree": 0, "too_close_to_tell": 6}, "mean_difference": -0.0375, "mean_absolute_difference_as_percent_of_the_mean_size": null, "mean_absolute_difference_in_changes_between_members_as_percent_of_their_mean_size": null}, "PBEsol against r²SCAN": {"on_each_member's_sign": {"agree": 0, "disagree": 0, "too_close_to_tell": 4}, "on_each_pair's_order": {"agree": 0, "disagree": 0, "too_close_to_tell": 6}, "mean_difference": -0.03, "mean_absolute_difference_as_percent_of_the_mean_size": null, "mean_absolute_difference_in_changes_between_members_as_percent_of_their_mean_size": null}}}, {"quantity": "C 1s binding energy from the Fermi level, in eV", "methods_and_checks": ["Plane-wave PAW DFT in VASP 6.6.1, as the difference of total energies with and without a core hole, corrected on a surface for the hole's periodic images. Each functional takes the same structure, which r²SCAN+rVV10 in our DFT code relaxed, mostly from a learned potential's proposal. Each element's binding energies are tied to one measured line, so the functionals' agreement on their size shows little, and it's their changes between members that test them. The runs have a frozen core, and on our test molecules r²SCAN's 2p shifts of Al, Si, P and S were on average 6 to 7% larger than all-electron PySCF's, by up to 0.6 eV, and some metals' were off by as large a share or more. A small shift whose initial- and final-state parts nearly cancel can be off by a larger one. A member with unlike atoms of an element gives the sort that its note names. Unless the quantity names an element, that atom can be of another element from one member to the next, as the one that binds comes first. Outside metals each face has its own zero, its vacuum level, so a change of binding energy between faces includes that of their potentials, and spectra wouldn't show it as it stands. Members can differ in their site and coverage, and their own records have the known errors."], "members": [{"member": "MeNH2", "note": "1s of C in MeNH2, bonded to 3 H and N; its sort is unchecked against measurements", "r²SCAN": 285.98, "RPBE": 285.94, "PBEsol": 285.84}, {"member": "HNMe2", "note": "1s of C in HNMe2, bonded to 3 H and N; its sort is unchecked against measurements", "r²SCAN": 285.89, "RPBE": 285.84, "PBEsol": 285.74}, {"member": "NMe3", "note": "1s of C in NMe3, bonded to 3 H and N; its sort is unchecked against measurements", "r²SCAN": 285.82, "RPBE": 285.77, "PBEsol": 285.69}], "agreement": {"margin": 0.1, "all methods": {"on_each_member's_sign": {"agree": 3, "disagree": 0}, "on_each_pair's_order": {"agree": 1, "disagree": 0, "too_close_to_tell": 2}}, "RPBE against r²SCAN": {"on_each_member's_sign": {"agree": 3, "disagree": 0}, "on_each_pair's_order": {"agree": 1, "disagree": 0, "too_close_to_tell": 2}, "mean_difference": -0.0467, "mean_absolute_difference_as_percent_of_the_mean_size": 0.0, "mean_absolute_difference_in_changes_between_members_as_percent_of_their_mean_size": 6.2}, "PBEsol against r²SCAN": {"on_each_member's_sign": {"agree": 3, "disagree": 0}, "on_each_pair's_order": {"agree": 1, "disagree": 0, "too_close_to_tell": 2}, "mean_difference": -0.14, "mean_absolute_difference_as_percent_of_the_mean_size": 0.0, "mean_absolute_difference_in_changes_between_members_as_percent_of_their_mean_size": 12.5}}}]}